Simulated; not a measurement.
{"formula": "CsPmSnS3", "space_group": "P2_1/m", "property": "Bader charges", "method": {"name": "r²SCAN+rVV10, with Bader's analysis of the density", "program": "our DFT code", "known_error": "In our tests on ten compounds of lanthanides with 4f in the core, our DFT code's charge on the lanthanide was 0.03 to 0.08 e higher than VASP's, and no other element's differed by more."}, "notes": ["Sites are numbered by element in the order of the structure's list, and are given only where an element's atoms differ by 0.05 e or more.", "A Bader charge is not an oxidation state: in a salt it's usually smaller, and in an alloy it also counts how the atoms share the space.", "Our own script averages the atoms' charges, and gives any maximum of the density on a bond between two like atoms of a non-metal or metalloid to those atoms.", "The values leave out spin–orbit coupling.", "The remaining notes are on the crystal's structure and ground state.", "Pm is calculated as trivalent, with its 4f electrons held in the core, so their moment and levels are left out. Its PAW file is pslibrary's, regenerated with an added f projector that was set by agreement with VASP.", "The gap in r²SCAN+rVV10 is typically 20 to 30% too narrow, by our tests.", "The ground state's values with spin–orbit coupling are our DFT code's without it, plus the changes that VASP finds in r²SCAN, since our DFT code can't add it with our PAW files that hold 4f electrons in the core."], "values": {"mean_charges_e": {"Cs": 0.82, "Pm": 1.94, "Sn": 0.87, "S": -1.21}, "charges_of_unlike_sites_e": {"S1": -1.21, "S2": -1.34, "S3": -1.1}, "mean_basin_volumes_Å3": {"Cs": 38.4, "Pm": 18.5, "Sn": 24.3, "S": 35.0}}, "structure": {"cell": {"a": 8.838, "b": 4.096, "c": 11.434, "beta": 109.34}, "sites": [["Cs", "2e", 0.2315, 0.25, 0.2662], ["Pm", "2e", 0.6402, 0.25, 0.1488], ["Sn", "2e", 0.1455, 0.25, 0.5636], ["S", "2e", 0.1211, 0.25, 0.7764], ["S", "2e", 0.5881, 0.25, 0.8967], ["S", "2e", 0.6567, 0.25, 0.4045]], "relaxed_in": "r²SCAN+rVV10", "starting_structure": "a calculated one from the Alexandria database"}, "ground_state": {"method": "r²SCAN+rVV10", "program": "our DFT code", "energy_above_hull_meV_per_atom": 27, "magnetic_order_without_4f_moments": "none"}, "notes_on_the_results": {"notes": ["The basins leave out 5% of the cell, where the density is under 0.001 electrons per bohr³."]}, "run_times": {"this_property": ["Our DFT code, r²SCAN+rVV10 single point with Bader charges (12 atoms, 120 k-points): 14 s on 16 vCPUs (Intel Xeon)."]}}